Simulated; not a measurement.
{"formula": "CsRbAuI", "space_group": "R3m", "property": "band gap", "method": {"name": "HSE06, without phonons or spin–orbit coupling, but for the values that name the coupling", "program": "dft", "known_error": "In our tests on 150 semiconductors to which it gave 1 to 4 eV, HSE06 missed the measured gap by 0.3 eV on average, and was up to about 1 eV too narrow in ionic ones."}, "notes": ["HSE06's band edges were sought on its k-mesh, at points where the ground state's bands lie at or near their edges, and where its own levels pointed to a narrower gap. So a place that symmetry doesn't fix is usually taken from those bands, and is only rough.", "The change that spin–orbit coupling makes to the gap is from HSE06 made self-consistent with it.", "Coordinates of k are in the reciprocal axes of the conventional cell."], "structure": {"cell": {"a": 4.957, "c": 26.65}, "sites": [["Cs", "3a", 0, 0, 0], ["Rb", "3a", 0, 0, 0.1582], ["Au", "3a", 0, 0, 0.749], ["I", "3a", 0, 0, 0.5741]], "relaxed_in": "r²SCAN+rVV10", "starting_structure": "a calculated one from the Alexandria database"}, "values": {"band_gap_eV": 3.42, "gap_type": "indirect", "valence_top_at": "near k = (0.33, 0.33, 0.5)", "conduction_bottom_at": "zone-boundary point k = (0, 0, 1.5)", "least_direct_gap_eV": 3.64, "least_direct_gap_at": "zone-boundary point k = (0, 0.5, 1)", "band_gap_with_spin_orbit_eV": 3.38, "least_direct_gap_with_spin_orbit_eV": 3.6}, "ground_state": {"method": "r²SCAN+rVV10", "program": "dft", "energy_above_hull_meV_per_atom": 98, "band_gap_eV": 3.22, "band_gap_with_spin_orbit_eV": 3.16, "magnetic_order": "none"}, "run_times": {"this_property": ["HSE06 single point with band energies, 2 runs (4 atoms): 7 s (32 k-points, bands at 2 k-points) and 13 s (25 k-points, bands at 3 k-points) on 16 vCPUs.", "HSE06+SOC single point with band energies (4 atoms, 25 k-points, bands at 3 k-points): 1.8 min on 16 vCPUs (Intel Xeon).", "Together these used 33 vCPU-minutes."]}}